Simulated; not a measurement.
{"formula": "PbMnF6", "space_group": "Fm-3m", "property": "relaxed structure and formation energy", "method": {"name": "r²SCAN+U (U = 1.7 eV on Mn)", "program": "dft", "known_error": "On oxides and halides with a U in our tests, it missed measured formation enthalpies by 0.03 eV per atom and volumes by 1% on average. Its competing phases and elements may have used any of our builds. Put on one zero, their energies agreed within 0.13 meV per atom in nine of ten, but about one magnetic run in fifty ended in another state."}, "notes": ["A learned potential took the relaxation's first steps, and DFT finished it. No distortion of lower symmetry was looked for, except any that an order of spins or orbitals brings, so the crystal may be unstable against one.", "The values with spin–orbit coupling rest on a further run, with no atom moved and the spins started along c. All the others leave it out. In our tests on four compounds of Pb, formation energies lay 0.12 eV per atom below measured enthalpies on average without the coupling, and 0.03 below with it.", "The hull is built from a list of measured and predicted phases of these elements, in the same method. Most of those were relaxed by a learned potential and then loosely by DFT, which in a few left the potential's cell as it was.", "The energies of the metals with a U, and of O₂, F₂ and Cl₂, each have a shift that is fitted to measured formation enthalpies.", "In our tests on fluorides of Cr and Co, the method favoured the metal's higher valence by about 0.2 eV per metal atom, which bears on the energy above the hull.", "The formation energy is relative to fcc Pb, Mn's fitted energy and F₂'s fitted energy.", "Its gap is called direct or indirect in the zone of the magnetic cell, which is twice as large as the crystal's primitive cell and folds its bands.", "In our tests on five chlorides and bromides, the gap in r²SCAN with a U was up to 1.5 eV too narrow. We have tested no fluoride, whose gap may be several eV too narrow.", "With spin–orbit coupling a gap in r²SCAN+U is usually too narrow, so it needn't be nearer the real one than the gap without.", "r²SCAN+U can choose the wrong magnetic order, or give one to a crystal that really has none."], "structure": {"cell": {"a": 8.467}, "sites": [["Pb", "4a", 0, 0, 0], ["Mn", "4b", 0.5, 0.5, 0.5], ["F", "24e", 0.2857, 0, 0]], "relaxed_in": "r²SCAN+U (U = 1.7 eV on Mn)", "before_relaxation": {"source": "a calculated one, made by putting other elements into a structure from the Materials Project or the Crystallography Open Database and relaxing it with the learned potential PET-OMat", "space_group": "Fm-3m", "cell": {"a": 8.574}, "sites": [["Pb", "4a", 0, 0, 0], ["Mn", "4b", 0.5, 0.5, 0.5], ["F", "24e", 0.2846, 0, 0]]}}, "values": {"formation_energy_eV_per_atom": -2.57, "energy_above_hull_meV_per_atom": 43, "band_gap_eV": 2.98, "gap_is_direct": true, "least_direct_gap_eV": 2.98, "density_g_per_cm3": 4.12, "volume_Å3_per_atom": 18.97, "magnetic_order": "antiferromagnetic", "kind_of_order_is_decided_in_this_method": true, "net_moment_μB_per_formula_unit": 0.0, "formation_energy_with_spin_orbit_eV_per_atom": -2.519, "band_gap_with_spin_orbit_eV": 2.85, "dimensions_of_bonding": 3, "is_polar": false, "nearest_neighbours_Å": {"Mn–F": 1.81, "Pb–F": 2.42}, "neighbours": {"Pb": "6 F at 2.42 Å [PbF₆ octahedron]", "Mn": "6 F at 1.81 Å [MnF₆ octahedron]", "F": "1 Mn at 1.81 Å and 1 Pb at 2.42 Å (Mn–F–Pb 180°)"}, "lowest_mixture_of_other_formulas": [{"formula": "MnF3", "space_group": "C2/c", "share_of_atoms": 0.5, "formation_energy_eV_per_atom": -2.774, "structure_is_from": "the Materials Project"}, {"formula": "PbF3", "space_group": "C2/m", "share_of_atoms": 0.5, "formation_energy_eV_per_atom": -2.327, "structure_is_from": "our own calculations"}], "energy_above_that_mixture_meV_per_atom": -19}, "notes_on_the_results": {"notes": ["Through its 6 F, Pb shares corners with 6 Mn. Through its 6 F, Mn shares corners with 6 Pb.", "The crystal lies 43 meV per atom above another structure of this formula, one from our own calculations in space group R-3m. That structure has a formation energy of −2.612 eV per atom and 12.7 Å³ per atom, and is listed with 8 atoms in its primitive cell. On its own mesh of k-points, that structure's gap is 2.9 eV in r²SCAN+U (a full calculation may find another magnetic order, and a gap that differs by about 1 eV).", "Occupations of the d shells' natural orbitals, out of 1 for each spin, with U = 1.7 eV on Mn: Mn, majority 0.99 × 3, 0.41 × 2 and minority 0.29 × 2, 0.13 × 3."]}, "run_times": {"relaxation_and_ground_state": ["r²SCAN+U single point, 6 runs (spin-polarised): from 6 s (8 atoms, 4×4×4 k-mesh, light settings) to 15 s (8 atoms, 8×8×8 k-mesh) on 4 vCPUs (Intel Xeon), summing to 64 s.", "r²SCAN+U single point (16 atoms, 256 k-points, spin-polarised): 12 s on 16 vCPUs (Intel Xeon).", "r²SCAN+U relaxation (8 atoms, 4×4×4 k-mesh, spin-polarised, 5 steps): 13 s on 4 vCPUs (Intel Xeon).", "r²SCAN+U single point (8 atoms, 4×4×4 k-mesh, light settings): 6 s on 4 vCPUs (Intel Xeon).", "r²SCAN+U single point with band energies, 2 runs (16 atoms, 256 k-points, spin-polarised): 15 s (bands at 32 k-points) and 25 s (bands at 39 k-points) on 16 vCPUs (Intel Xeon).", "r²SCAN+U single point with band energies (16 atoms, 25 k-points, bands at 7 k-points, spin-polarised): 26 s on 4 vCPUs (Intel Xeon).", "r²SCAN+U+SOC single point with band energies, 2 runs (16 atoms, 25 k-points): 11 s (bands at 7 k-points) and 25 s (with a search for the band edges over many further k-points) on 16 vCPUs (Intel Xeon).", "Together these used 31 vCPU-minutes."]}}